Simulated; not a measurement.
{"formula": "TlBr", "space_group": "Cmcm", "property": "infrared spectrum", "method": {"name": "r²SCAN+rVV10, from the harmonic vibrations at Γ and the Born charges, with the response to a field in r²SCAN", "program": "dft", "known_error": "In our tests of r²SCAN on 200 measured infrared and Raman lines of 41 crystals, half of the frequencies were within 1.6% and nine in ten within 7%, soft ones worst, but no intensity was compared with a measurement."}, "notes": ["By symmetry, the optical modes are 2Ag + 2B1g + 2B3g, seen in Raman spectra alone; and B1u + B2u + B3u, seen in infrared spectra alone.", "The lines are at their harmonic, transverse frequencies. Stability away from Γ wasn't calculated. Intensities are areas, averaged over directions and for a mole of the formula as it's written. A relative one has the largest as 100, and is null where symmetry forbids the line. Brackets give the direction of the field that is absorbed. Only the main shares of the kinetic energy are given.", "The values leave out spin–orbit coupling.", "The remaining notes are on the crystal's structure and ground state.", "A real form can lie above another if it is made at high pressure or temperature. DFT can also misrank two forms, as r²SCAN puts rutile above anatase, and hcp Co above bcc.", "Without spin–orbit coupling, the gap in r²SCAN+rVV10 of a halide of Tl or Pb is typically about 10% too narrow.", "With spin–orbit coupling a gap in r²SCAN+rVV10 is usually too narrow, so it needn't be nearer the real one than the gap without."], "caution": "Some of these results are doubtful; see the notes after them.", "structure": {"cell": {"a": 4.31, "b": 12.223, "c": 4.963}, "sites": [["Tl", "4c", 0, 0.1081, 0.25], ["Br", "4c", 0, 0.3628, 0.25]], "relaxed_in": "r²SCAN+rVV10", "starting_structure": "a calculated one from the Materials Project"}, "values": {"infrared_active_lines": 3, "strongest_line_cm-1": 59, "its_intensity_km_per_mol": 81.0, "total_intensity_km_per_mol": 212, "highest_polar_longitudinal_frequency_cm-1": 121, "lines": [{"frequency_cm-1": 24, "symmetry": "B1g", "relative_intensity": null, "raman_active": true, "kinetic_energy": "Tl 93%"}, {"frequency_cm-1": 36, "symmetry": "B3g", "relative_intensity": null, "raman_active": true, "kinetic_energy": "Tl 79%, Br 21%"}, {"frequency_cm-1": 46, "symmetry": "Ag", "relative_intensity": null, "raman_active": true, "kinetic_energy": "Tl 77%, Br 23%"}, {"frequency_cm-1": 59, "symmetry": "B1u (∥ c)", "relative_intensity": 100, "raman_active": false, "kinetic_energy": "Br 72%, Tl 28%"}, {"frequency_cm-1": 62, "symmetry": "B3u (∥ a)", "relative_intensity": 74, "raman_active": false, "kinetic_energy": "Br 72%, Tl 28%"}, {"frequency_cm-1": 66, "symmetry": "B2u (∥ b)", "relative_intensity": 88, "raman_active": false, "kinetic_energy": "Br 72%, Tl 28%"}, {"frequency_cm-1": 71, "symmetry": "B1g", "relative_intensity": null, "raman_active": true, "kinetic_energy": "Br 93%"}, {"frequency_cm-1": 74, "symmetry": "B3g", "relative_intensity": null, "raman_active": true, "kinetic_energy": "Br 79%, Tl 21%"}, {"frequency_cm-1": 83, "symmetry": "Ag", "relative_intensity": null, "raman_active": true, "kinetic_energy": "Br 77%, Tl 23%"}]}, "measured": ["Measured on TlBr (Pm-3m): zone-centre LO phonon 101 cm⁻¹ (infrared reflectivity oscillator fit)."], "ground_state": {"method": "r²SCAN+rVV10", "program": "dft", "energy_above_hull_meV_per_atom": 9, "magnetic_order": "none"}, "notes_on_the_results": {"notes": ["The second strongest line, at 66 cm⁻¹, is 88% as strong as the strongest, so a small error could make them change places.", "The Born charges, as means over directions and each element's atoms, are 2.04 for Tl and −2.04 for Br.", "The remaining notes are on the crystal's structure and ground state.", "The crystal lies 9 meV per atom above another structure of this formula, a measured one (COD 9008825) in space group Pm-3m."]}, "run_times": {"this_property": ["r²SCAN+rVV10 finite-difference Γ-point phonons with their ground state (4 atoms, 120 k-points): 19 s on 16 vCPUs (Intel Xeon).", "r²SCAN DFPT permittivity and Born charges with their ground state (4 atoms, 120 k-points, further k-points of its own for the field's response): 32 s on 4 vCPUs (AMD EPYC).", "Together these used 7.2 vCPU-minutes."]}}